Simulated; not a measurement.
{"fragment": "MoCl", "formula": "MoCl", "covered_by": "Si*, 18 in the cell, or 16.2 a nm²", "face": "Mo(321)", "about": "Part of a network of reactions for the thermal atomic layer deposition of Mo on itself. The slab was cut from the crystal at rev-vdW-DF2's lattice (a = 3.149 Å), and is 8.2 Å thick, with its lowest 45% of atoms held. It has narrow (110) terraces, between close-packed steps. In rev-vdW-DF2's tests of this slab with Cl, CO and an adatom, a finer k-mesh than the energies' moved an energy of adsorption by up to 0.02 eV (0.9%), a wider cell (where the site was the same) by 0.010 eV (0.5%), and more held layers by 0.007 eV (0.4%), where the percentages are of those energies' mean size.", "method": "Plane-wave PAW DFT in our DFT code. rev-vdW-DF2 made the structures and vibrations, from starts that learned potentials proposed, and r²SCAN+rVV10, optB88-vdW and RPBE are single points on those structures. optB88-vdW is close kin to rev-vdW-DF2, so their agreement shows little. RPBE has no dispersion, so it binds large fragments too weakly, to the slab and to each other. A star marks what is adsorbed. Energies are electronic, with no zero-point energy unless they say so. PET-MAD ran with D3 dispersion. The slab is Mo66, with its lowest 30 atoms held, in a cell of 1.11 nm² by 27.5 Å, with a dipole correction. Its k-mesh is 2×2 shifted for structures and 3×3 for energies, which are extrapolated from a Gaussian smearing of 0.2 eV. Each energy had a search for lower electronic states. rev-vdW-DF2's also tested for a magnet, and the other methods have spin only where it found one. In a bond or a structure the slab's atoms are marked (s) and the layer's (l), and z is from the slab's highest atom under the layer alone. Atoms count as bonded within 1.22 times the sum of their covalent radii plus 0.1 Å, and hollows of different stacking aren't told apart. Wavenumbers are with the slab held still, so by the reduced mass the stretch of a bond to one of its atoms is too low, by up to about half where that atom is much the lighter. The layer is held still too, so the stretch of a heavy atom's bond to one of its light atoms can be several times too low. The layer serves as the surface. Its atoms stay near their places in the lowest arrangement found in which all touch the slab, and none of the slab's moves by over about 1.8 Å. Each energy is taken against that layer alone. Whatever the equation names is added to the whole layer. Whether such a layer would form, or last at a process's temperature, isn't tested here.", "the_layer_alone_in_rev-vdW-DF2": {"copies_by_their_bonds": {"Si to 3 Mo": 5, "Si to 2 Mo": 4, "Si to 6 Mo": 4, "Si to 1 Mo": 2, "Si to 4 Mo": 2, "Si to 5 Mo": 1}, "contacts_of_bonding_length_between_copies": {"Si–Si": 29}}, "known_errors": ["Against 9 binding energies of H, O and small molecules on Ru, Rh and Ir, derived from measurements, the mean absolute error was 0.33 eV (29% of the mean size) in rev-vdW-DF2, 0.49 (43%) in r²SCAN+rVV10, 0.33 (29%) in optB88-vdW and 0.29 (25%) in RPBE. In rev-vdW-DF2, all of them were too strong. RPBE's error is mostly that of NH₃ and two alkanes, which it binds too weakly or not at all. In rev-vdW-DF2, 7 differences between them of over 0.2 eV (0.61 on average) were 25% off, and 100% had the right sign. So rev-vdW-DF2 missed our pass mark (0.2 eV and 25%, with differences under 50% off and 85% right in sign). Trends between faces are barely tested. No measured case had a halogen, a precursor or a large ligand, or was on Mo or a compound.", "In all 26 whole reactions that were checked against tabulated enthalpies (of metal halides, carbonyls and RuO₄), all four methods put the way from the gaseous precursor to the film too far uphill, by a mean 1.6 to 1.9 eV a molecule (47% to 57% of the mean size). Their spread doesn't show this error, and how it's shared among the steps is unknown.", "That check is of clean faces. Among spectators only two values were checked, water's binding among O on Ru and CO's barrier to burning among O on Rh (with 0.44 of a layer, against the measured 0.5), and the mean absolute error was 0.18 eV (20% of the mean size) in rev-vdW-DF2, 0.33 (37%) in r²SCAN+rVV10, 0.18 (21%) in optB88-vdW and 0.27 (30%) in RPBE. These are too few for a pass.", "A lower arrangement may exist. A fragment that is no step's reactant has seldom had such a start.", "Of 161 random states and tops on covered faces, a search twice as long from another seed found one lower by over 0.1 eV for 29 (18%), by 1.12 eV at most, and only a higher one for 25. It found one for 1 of the 2 that had none.", "In 14 random cases with no spin in the narrower cells, VASP's r²SCAN+rVV10 gave the saddles' heights over their two ends within 0.008 eV of this program's on average (1.0% of their mean size), and 0.04 eV at worst."], "search": "The learned potential PET-MAD relaxed 40 starts, and then 16 changes to the lowest. Another learned potential relaxed the lowest again, with more starts. DFT relaxed 5 of the proposed structures.", "reaction": "Mo(solid) + HCl(g) → MoCl* + 0.5 H2(g)", "its_energy_eV": {"covered": {"rev-vdW-DF2": -1.24, "r²SCAN+rVV10": -1.44, "optB88-vdW": -1.33, "RPBE": -1.16, "range": "0.28 eV, 22% of their mean size (0.20 eV without RPBE)", "signs": "agree"}, "clean": {"rev-vdW-DF2": -1.83, "r²SCAN+rVV10": -2.0, "optB88-vdW": -1.88, "RPBE": -1.44}}, "rise_from_the_clean_face_eV": {"rev-vdW-DF2": 0.59, "r²SCAN+rVV10": 0.55, "optB88-vdW": 0.55, "RPBE": 0.28, "range": "0.31 eV, 63% of their mean size (0.04 eV without RPBE)", "signs": "agree"}, "in_rev-vdW-DF2": {"bonded": "Mo to 1 Mo and 6 Si", "bonded_on_the_clean_face": "Mo to 6 Mo; Cl to 2 Mo", "bonds_to_the_slab_Å": {"Mo1–Si(l)": [2.46, 2.48, 2.49, 2.58, 2.63, 2.73], "Mo1–Mo(s)": [3.31]}, "own_bonds_Å": {"Mo1–Cl2": 2.32}, "bader_charge_e": 0.02, "bader_charges_e": {"Mo1": 0.56, "Cl2": -0.54}, "work_function_eV": {"the_layer_alone": 4.81, "with_it": 5.22}, "wavenumbers_cm-1": "35 71 166 182 195 358", "structure_Å": "Mo1 0.00 0.00 2.30; Cl2 0.08 -0.37 4.59; Mo(s) 0.70 0.55 -0.88; Si(l) -2.62 -0.75 2.36; Si(l) 0.32 -1.92 0.60; Si(l) -1.48 -0.09 0.30; Si(l) -0.35 2.16 1.18; Si(l) 2.23 -0.61 1.39; Si(l) 1.98 1.70 1.97"}, "doubts": ["Some of these results are doubtful; see the notes after them."], "notes_on_the_results": {"doubts": ["In rev-vdW-DF2 1 of 5 starts of MoCl* on the clean face didn't stay as they were. The lowest of those became Mo* + Cl*, 0.00 eV below the given state, which may be short-lived."]}, "run_times": ["a search for a fragment's layers with the learned potential PET-MAD (92 atoms): 1,812 s on 16 vCPUs (AMD EPYC).", "anneals by molecular dynamics, and relaxations with a learned potential, and not DFT (84 atoms): 105 s on one shared H100.", "relaxations with a learned potential, and not DFT, 2 runs (84 to 86 atoms): 1 to 8 s each on one shared H100.", "rev-vdW-DF2 relaxation of a slab in our DFT code, 10 runs (84 to 86 atoms): 107 to 491 s each on 16 vCPUs (AMD EPYC, Intel Xeon).", "rev-vdW-DF2 single point on a slab in our DFT code, with a search for lower electronic states, 4 runs (84 to 86 atoms): 30 to 689 s each on 16 vCPUs (AMD EPYC, Intel Xeon).", "a search for a fragment's poses with the learned potential PET-MAD (86 atoms): 300 s on 16 vCPUs (Intel Xeon).", "r²SCAN+rVV10 single point on a slab in our DFT code, with a search for lower electronic states, 2 runs (84 to 86 atoms): 167 to 197 s each on 16 vCPUs (AMD EPYC).", "optB88-vdW single point on a slab in our DFT code, with a search for lower electronic states, 2 runs (84 to 86 atoms): 127 to 183 s each on 16 vCPUs (Intel Xeon).", "RPBE single point on a slab in our DFT code, with a search for lower electronic states, 2 runs (84 to 86 atoms): 106 to 108 s each on 16 vCPUs (Intel Xeon).", "rev-vdW-DF2 force constants of an adsorbate by finite differences in our DFT code (86 atoms): 182 s on 16 vCPUs (AMD EPYC)."]}